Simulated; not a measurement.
{"series": "Impurities in place of O in the middle of the oxide, in a stack of monoclinic ZrO₂(010) between TiN(001) electrodes with 5.5 more O per nm², by the element", "what_changes": "the element", "about": "These values are gathered from the members' own records, and the series may have further members that aren't given here. A pair of members is compared in the methods that have both. The methods disagree on it if two put it in opposite orders, each by more than any stated margin, and it's otherwise too close to tell if one is within that margin. Signs are counted likewise. A percentage is null where the mean size is within the margin. Agreement between methods doesn't show that they're right.", "quantities": [{"quantity": "the formation energy at the electrode's Fermi level, with atoms from their elements, in eV", "methods_and_checks": ["Plane-wave PAW DFT, with waves that fade out about a cutoff of 510 eV and end at 561, a shifted 2×2×1 k-mesh and 0.2 eV of Gaussian smearing, extrapolated to none. The meta-GGA r²SCAN relaxed all the atoms, and so did the screened hybrid HSE06 for a defect that was put over 3.5 Å into the oxide. The other values, with the meta-GGA LAK's and the GGA PBEsol's, are single points on r²SCAN's structures. Each functional's last run had a search for lower electronic states, and a free spin unless a note says otherwise. A hybrid gives the oxide the widest gap of these, and is the least suited to the metal. Against 10 measured barriers for electrons, in stacks with stoichiometric interfaces, HSE06 was 1.34 eV off on average (42% of their size), mostly too low. That failed our check, as it did no better between like cases than predicting no change. Against 8 measured barriers for electrons, in stacks with oxidised interfaces, HSE06 was 0.80 eV off on average (25% of their size), mostly too low. That failed our check, as it did no better between like cases than predicting no change. A defect's shift of the barrier had the measured sign in 9 of 9 cases in HSE06, as a median over sites, though 7 of those medians were under 0.1 eV. No formation energy or size of a shift was checked. The cell is neutral, so any charge on the defect comes from the electrodes, whose Fermi level sets it. Every value is for this cell's 9.2 × 10¹³ defects per cm², with no correction to a lone defect. Inside the oxide that density favours smaller charges, lowers a positive defect's levels and raises a negative one's. No value has vibrations or temperature. The site lies 10.0 Å from the electrode's outer plane at interface 1, in the monoclinic ZrO₂, where O199 had three Zr."], "members": [{"member": "C", "note": "Its charge state is −2 in HSE06 and −1 in LAK and r²SCAN. In HSE06 charge −1 is only 0.07 eV higher. By a continuum model that is good to about a factor of two, with a charge of −2 its periodic copies raise the formation energy by roughly 0.3 eV, against a lone defect's between the same electrodes.", "HSE06": 8.79, "LAK": 9.05, "r²SCAN": 8.99}, {"member": "Cl", "note": "Its charge state is +1 in HSE06, LAK and r²SCAN.", "HSE06": 4.45, "LAK": 4.67, "r²SCAN": 4.38}, {"member": "F", "note": "Its charge state is +1 in HSE06, LAK and r²SCAN.", "HSE06": -0.16, "LAK": -0.3, "r²SCAN": -0.24}, {"member": "H", "note": "Its charge state is +1 in HSE06, LAK and r²SCAN.", "HSE06": 4.53, "LAK": 4.61, "r²SCAN": 4.63}, {"member": "N", "note": "Its charge state is −1 in HSE06, LAK and r²SCAN.", "HSE06": 4.05, "LAK": 4.18, "r²SCAN": 4.16}], "agreement": {"margin": 0.05, "all methods": {"on_each_member's_sign": {"agree": 5, "disagree": 0}, "on_each_pair's_order": {"agree": 9, "disagree": 1}}, "LAK against HSE06": {"on_each_member's_sign": {"agree": 5, "disagree": 0}, "on_each_pair's_order": {"agree": 9, "disagree": 1}, "mean_difference": 0.11, "mean_absolute_difference_as_percent_of_the_mean_size": 3.8, "mean_absolute_difference_in_changes_between_members_as_percent_of_their_mean_size": 5.1}, "r²SCAN against HSE06": {"on_each_member's_sign": {"agree": 5, "disagree": 0}, "on_each_pair's_order": {"agree": 10, "disagree": 0}, "mean_difference": 0.052, "mean_absolute_difference_as_percent_of_the_mean_size": 2.5, "mean_absolute_difference_in_changes_between_members_as_percent_of_their_mean_size": 4.0}}}]}